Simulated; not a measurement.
{"material": "Fm-3m Co(111) on P6₃/mmc Mg(0001)", "family": "joints between two conductors", "design": {"substrate": "Mg", "film": "Co Fm-3m", "fit": 1}, "method": "One abrupt interface between two stoichiometric slabs in vacuum, at 0 K, with the film strained to the substrate. Indices are on the axes of each space group's standard setting. Each crystal was relaxed beforehand in r²SCAN+rVV10 in VASP. The learned potential PET-MAD ranked its faces and endings, and with D3 chose the arrangement, and but for magnetic metals and some other magnets set the film's thinning and inner displacements and each slab's far face, which DFT holds as they are. r²SCAN+rVV10 in our DFT code (PAW, 480 eV, dipole correction) relaxed up to 6 Å on each side of the interface, and the same atoms of each slab alone, for up to three pairs of endings. The values are those of the pair with the highest work of separation less the cost of its two cuts, which is the potential's less what the bare slabs gain in DFT.", "check_against_measurements": {"summary": "The works were compared with published values for 30 pairs. The 6 pairs of solid elements, whose values rest on estimated surface energies, were 0.27 J/m² off (root mean square), but the 24 of a metal on a carbide, nitride or boride, mostly measured as liquid drops and then raised by 28% (the median by which the solid metals' calculated surface energies exceed their liquids' measured surface tensions), were 1.3 J/m² too high on average, and their differences hardly beat predicting none (1.15 against 1.26 J/m²). The work functions of 41 faces, nearly all of elements, were 0.31 eV off, and 0.11 eV too low on average. Works between other compounds, and the distance, are unchecked. About a fifth of the library was added after this comparison: most of its magnets, ordered alloys and semimetals, every crystal of over 24 atoms, and those with Pr, Nd or a noble gas.", "properties": {"work of separation": {"bar": "missed, with an error in a change of 1.18 J/m², against a bar of 0.45 and 1.44 for predicting no change", "least_change_taken_as_resolved": "1.45 J/m²"}, "contact potential": {"bar": "missed, with an error in a change of 0.41 eV, against a bar of 0.30 and 0.82 for predicting no change", "least_change_taken_as_resolved": "0.45 eV"}}}, "warnings": ["Nothing tests how far the two crystals would react in time, or whether this interface could be grown. Other faces, endings or oxygen contents can give very different values."], "substrate": {"formula": "Mg", "space_group": "P6_3/mmc", "lattice_lengths_A": [3.142, 3.142, 5.236], "face": "(0001)", "cells_in_the_ending": 1, "outer_planes_before_relaxing": "Mg, Mg at 2.6 Å", "bare_work_function_eV": 3.88}, "film": {"formula": "Co", "space_group": "Fm-3m", "lattice_lengths_A": [3.502, 3.502, 3.502], "face": "(111)", "cells_in_the_ending": 1, "outer_planes_before_relaxing": "Co, Co at 2.0 Å", "note": "The lattice lengths are the unstrained crystal's, and the bare levels the strained film's.", "bare_work_function_eV": 5.35}, "fit": "7 cells of Co(111) on 4 of Mg(0001), with [3-1-2] along [11-20], in 34.2 Å² and 62 atoms; the film is strained by −4.1% and −4.1% in the plane and +4.5% along its normal", "values": {"work_of_separation_J_per_m2": 2.71, "shortest_distance_across_A": 2.51, "contact_potential_eV": 1.47}, "standard_errors": {}, "definitions": {"work_of_separation_J_per_m2": "The energy to part the interface into two relaxed slabs, with the film still strained.", "shortest_distance_across_A": "The shortest distance between an atom of the substrate and one of the film.", "contact_potential_eV": "The film's work function less the substrate's, on the bare faces that join."}, "search": ["the learned potential PET-MAD, with D3's dispersion, relaxed 32 placings, and has a work of separation of 3.42 J/m² for this one", "Mg ends, before relaxing and in one cell of its face, in Mg, Mg at 2.6 Å", "the potential has no spin, and was given Ni in place of Co", "in the search, ferromagnetic Co kept its bulk's structure throughout"], "other_endings": [], "bonding": "shortest distance across 2.51 Å (Co–Mg, the film's atom first); contacts within 1.17 times their covalent radii and 0.7 Å of both atoms' shortest: Co–Mg 35.1 per nm² at 2.51–2.86 Å", "structure": {"cell_A": [[6.284, 0.0, 0.0], [-3.142, 5.442, 0.0], [0.0, 0.0, 38.4]], "symbols": "Mg Mg Mg Mg Mg Mg Mg Mg Mg Mg Mg Mg Mg Mg Mg Mg Mg Mg Mg Mg Co Co Co Co Co Co Co Co Co Co Co Co Co Co Co Co Co Co Co Co Co Co Co Co Co Co Co Co Co Co Co Co Co Co Co Co Co Co Co Co Co Co", "substrate_atoms": 20, "positions_from_the_learned_potential_A": [[1.57, 0.91, 7.65], [0.0, 1.81, 10.26], [1.57, 0.91, 12.86], [-0.01, 1.78, 15.43], [1.56, 0.9, 18.03], [0.0, 3.63, 7.65], [-1.57, 4.53, 10.26], [0.0, 3.63, 12.86], [-1.54, 4.53, 15.43], [0.1, 3.54, 17.98], [4.71, 0.91, 7.65], [3.14, 1.81, 10.26], [4.71, 0.91, 12.86], [3.12, 1.83, 15.42], [4.56, 0.88, 17.96], [3.14, 3.63, 7.65], [1.57, 4.53, 10.26], [3.14, 3.63, 12.86], [1.57, 4.53, 15.41], [3.16, 3.77, 17.98], [2.9, 4.25, 30.75], [-2.04, 3.99, 28.64], [-2.49, 5.28, 26.53], [2.9, 4.25, 24.41], [-2.04, 3.99, 22.3], [-2.49, 5.28, 20.19], [0.66, 3.47, 30.75], [2.0, 3.21, 28.64], [1.55, 4.51, 26.53], [0.66, 3.47, 24.41], [2.0, 3.21, 22.3], [1.55, 4.51, 20.19], [2.45, 1.92, 30.75], [3.8, 1.66, 28.64], [3.35, 2.95, 26.53], [2.45, 1.92, 24.41], [3.8, 1.66, 22.3], [3.35, 2.95, 20.19], [4.69, 2.69, 30.75], [-0.24, 2.43, 28.64], [-0.69, 3.73, 26.53], [4.69, 2.69, 24.41], [-0.24, 2.43, 22.3], [-0.69, 3.73, 20.19], [0.21, 1.14, 30.75], [1.55, 0.88, 28.64], [1.1, 2.17, 26.53], [0.21, 1.14, 24.41], [1.55, 0.88, 22.3], [1.1, 2.17, 20.19], [-1.14, 5.03, 30.75], [0.21, 4.77, 28.64], [2.9, 0.62, 26.53], [-1.14, 5.03, 24.41], [0.21, 4.77, 22.3], [2.9, 0.62, 20.19], [4.25, 0.36, 30.75], [5.59, 0.1, 28.64], [5.14, 1.4, 26.53], [4.25, 0.36, 24.41], [5.59, 0.1, 22.3], [5.14, 1.4, 20.19]], "relaxed_positions_A": [[1.57, 0.91, 7.65], [0.0, 1.81, 10.26], [1.57, 0.91, 12.86], [-0.02, 1.81, 15.41], [1.56, 0.91, 17.93], [0.0, 3.63, 7.65], [-1.57, 4.53, 10.26], [0.0, 3.63, 12.86], [-1.57, 4.53, 15.41], [0.05, 3.6, 17.96], [4.71, 0.91, 7.65], [3.14, 1.81, 10.26], [4.71, 0.91, 12.86], [3.13, 1.83, 15.41], [4.65, 0.88, 17.96], [3.14, 3.63, 7.65], [1.57, 4.53, 10.26], [3.14, 3.63, 12.86], [1.56, 4.54, 15.4], [3.14, 3.69, 17.96], [2.9, 4.24, 30.68], [-2.04, 3.98, 28.57], [-2.48, 5.28, 26.45], [2.9, 4.24, 24.39], [-2.04, 3.99, 22.36], [-2.5, 5.28, 20.21], [0.66, 3.47, 30.68], [2.0, 3.21, 28.57], [1.55, 4.5, 26.45], [0.65, 3.47, 24.39], [2.0, 3.22, 22.32], [1.55, 4.51, 20.18], [2.45, 1.91, 30.68], [3.8, 1.65, 28.57], [3.35, 2.95, 26.45], [2.45, 1.91, 24.38], [3.8, 1.65, 22.36], [3.35, 2.91, 20.35], [4.7, 2.69, 30.68], [-0.24, 2.43, 28.57], [-0.69, 3.72, 26.45], [4.69, 2.69, 24.39], [-0.24, 2.44, 22.36], [-0.74, 3.75, 20.35], [0.21, 1.13, 30.68], [1.55, 0.87, 28.57], [1.11, 2.17, 26.45], [0.21, 1.13, 24.38], [1.55, 0.88, 22.29], [1.1, 2.2, 20.22], [-1.14, 5.02, 30.68], [0.21, 4.76, 28.57], [2.9, 0.61, 26.45], [-1.14, 5.03, 24.38], [0.21, 4.77, 22.32], [2.92, 0.62, 20.21], [4.25, 0.36, 30.68], [5.59, 0.1, 28.57], [5.15, 1.39, 26.45], [4.25, 0.36, 24.39], [5.59, 0.09, 22.33], [5.18, 1.43, 20.36]], "largest_force_eV_per_A": 0.045}, "run_times": ["structure search with the learned potential PET-MAD and D3 (62 atoms): 46 s on 16 vCPUs (Intel Xeon).", "r²SCAN+rVV10 relaxation of a slab in our DFT code, 3 runs (20 to 62 atoms): 20 to 498 s each on 16 vCPUs (AMD EPYC).", "r²SCAN+rVV10 single point of a slab in our DFT code, 3 runs (20 to 62 atoms): 15 to 351 s each on 16 vCPUs (AMD EPYC, Intel Xeon)."]}